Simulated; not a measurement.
{"formula": "BaSrZnF6", "space_group": "P-31c", "property": "effective masses", "method": {"name": "r²SCAN without spin–orbit coupling or phonons, as the bare bands' conductivity masses, averaged over each edge's carriers at 300 K", "program": "The DFT code and BoltzTraP2 26.3.1", "known_error": "We have no test on bands as narrow as its holes', whose masses depend strongly on the functional, and whose real carriers often hop as small polarons, while in our tests the electrons' masses of 12 semiconductors were 8% off HSE06's."}, "notes": ["A carrier's mass is the harmonic mean over directions.", "The distance to the next band is the least at one k-point, among the states within 0.1 eV of the edge.", "The remaining notes are on the crystal's structure and ground state.", "The gap of a halide in r²SCAN is typically 25 to 35% too narrow, by our tests."], "structure": {"cell": {"a": 5.899, "c": 10.711}, "sites": [["Ba", "2b", 0, 0, 0], ["Sr", "2c", "1/3", "2/3", 0.25], ["Zn", "2d", "2/3", "1/3", 0.25], ["F", "12i", 0.0457, 0.3807, 0.6427]], "relaxed_in": "r²SCAN", "starting_structure": "a calculated one from the Alexandria database"}, "values": {"electron_mass_mₑ": 0.55, "electron_masses_by_direction_mₑ": {"in the ab plane": 0.55, "along c": 0.54}, "electron_density_of_states_mass_mₑ": 0.54, "effective_density_of_conduction_states_at_300_K_per_cm3": 1e+19, "conduction_bottom_at": "Γ", "distance_to_the_next_conduction_band_eV": 1.27, "hole_mass_mₑ": 9.0, "hole_masses_by_direction_mₑ": {"in the ab plane": 12, "along c": 6.3}, "hole_density_of_states_mass_mₑ": 18, "effective_density_of_valence_states_at_300_K_per_cm3": 1.9e+21, "valence_top_at": "Γ", "distance_to_the_next_valence_band_eV": 0.0}, "ground_state": {"method": "r²SCAN", "program": "dft", "energy_above_hull_meV_per_atom": 111, "magnetic_order": "none"}, "notes_on_the_results": {"notes": ["Two bands meet at the valence top, to within 5 meV."]}, "run_times": {"this_property": ["r²SCAN single point with band energies (18 atoms, 48 k-points, bands at 28 k-points): 13 s on 4 vCPUs (AMD EPYC).", "r²SCAN single point with band energies, 4 runs (18 atoms, 48 k-points): from 11 s (bands at 140 k-points) to 18 s (bands at 320 k-points) on 16 vCPUs (AMD EPYC), summing to 60 s.", "BoltzTraP2, band interpolation and Boltzmann transport (18 atoms, 5 bands, 260 irreducible k-points): 3 s on 4 vCPUs (AMD EPYC).", "Together these used 17 vCPU-minutes."]}}